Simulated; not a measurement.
{"material": "A free film of non-polar orthorhombic (Pbcn) HfO2 with (100) faces, 6 layers of cations thick, at +1.5% biaxial strain, bare", "series": ["A free film of non-polar orthorhombic (Pbcn) HfO2 with (100) faces, 6 layers of cations thick, bare. What changes is the strain.", "A free film of HfO2 with faces that come from the fluorite cube's {100}, 6 layers of cations thick, at +1.5% biaxial strain, bare. What changes is the phase and its face.", "A free film of a compound in the phase non-polar orthorhombic (Pbcn) with (100) faces, 6 layers of cations thick, at +1.5% biaxial strain, bare. What changes is the compound."], "method": "Plane-wave PAW DFT in VASP 6.6.1, with static nuclei and a 600 eV cutoff, on a neutral periodic film of Hf12O24 with 14 Å of vacuum and a dipole correction. It was cut from the crystal's r²SCAN+rVV10 structure (indexed on a cell of 4.899, 5.708 and 5.204 Å at 90.0°, 90.0° and 90.0°), with a face of 5.283 × 5.794 Å at 90.0°. Energies are on a 2×2 k-mesh that is shifted off Γ. Levels are on a 2×2 one with Γ, which can miss a band's edge, and so are HSE06's energies, as differences from r²SCAN+rVV10's. One-shot HSE06 is HSE06's energy and levels on r²SCAN+rVV10's orbitals, without self-consistency. There is no vibrational energy, substrate or electrode. The learned potential PET-MAD, with an electrostatic term of ours, relaxed 188 arrangements of a face on 1 cut between the layers of cations, with the inside held, and then 14 whole films. It also relaxed 25 starts made from the forms that like films take at another thickness or strain, in a smaller cell or in a like compound. With steps from PET-MAD, r²SCAN+rVV10 relaxed 2 structures, and this is the lowest that keeps the phase. The others ended -1.01 eV from it. No larger cell was searched, and no other phase unless this film or a like one fell into it. Every atom was free, with no symmetry. The other functionals' values are single points on that structure and on its crystal's. By our own marks, a film keeps its phase if at most a twentieth of its middle layers' bonds break, as few are new, and as vectors they lie within 0.35 Å of the crystal's on average. A bond that moves by over 1.2 Å counts as broken.", "known_errors": ["r²SCAN+rVV10's bare surface energies, as means over Wulff shapes, against 17 measured on oxides, nearly all by calorimetry on powders: 28% off on average (our mark is 25%), and 7 are too large in size; the changes between them are 79% off (mark 50%), and 37 of 49 go the right way. This missed our marks. The measurements disagree too: monoclinic ZrO2 has 3.45 J/m² by its heat of solution (Radha et al., 2009), and 1.93 by that of adsorbing water (Drazin and Castro, 2015).", "r²SCAN+rVV10's shifts of the outer atoms, against 18 from diffraction on TiO2, Al2O3, MgO and ZnO: 64% off on average (our mark is 40%), and 12 are too large in size; 16 of 18 have the right sign. This missed our marks.", "The crystals' ionisation energies in HSE06, one-shot or self-consistent, against 9 from photoemission on oxides and GaN: 7% off on average (our mark is 10%), and 3 are too large in size; the changes between them are 71% off (mark 50%), and 24 of 27 go the right way. This missed our marks.", "A search with twice the effort, from another seed, found a lower form, by over 0.02 J/m², in 0 of 40 bare films that keep their phase. The largest gain was 0.00 J/m², or 0% of their mean surface energy.", "The records give the forms so found, but a film with no such start may have missed as much.", "In PBEsol, Quantum ESPRESSO's energies for each area differ from VASP's by 1.1% on average, in 82 of our bare films.", "On average over the 348 of our bare HfO2 films that had both, one-shot HSE06 differs from self-consistent HSE06 by 0.3% in the energy for each area, +0.05 eV (+0.6%) in the ionisation energy and +0.13 eV (+2.5%) in the gap.", "Another code, our DFT code, with its own PAW files, puts the polar, antipolar and tetragonal crystals' r²SCAN+rVV10 energies over the monoclinic's within 2.1 meV per cation of VASP's, and within 3.5%."], "doubts": ["Some of these results are doubtful; see the notes after them."], "thickness_at_the_crystal's_density_nm": 1.44, "r²SCAN+rVV10_phase": "Of the 36 bonds that its middle has as cut, it has broken 0, and it has made 0 new. As vectors they lie 0.03 Å from the crystal's. The coordination there is 5.9. So it keeps its phase. It is only metastable, as another film that was found lies 1.01 eV a cell (84 meV per cation) lower in r²SCAN+rVV10, at the same lattice. Of the 36 bonds that that one's middle has as cut, it has broken 21, and it has made 9 new. As vectors they lie 1.57 Å from the crystal's. The coordination there is 5.9. So it has left its phase, as it was cut. Of the compound's crystals that we calculated, each turned and strained to fit, the nearest to its middle is monoclinic (P2₁/c), with the atoms a root-mean-square 0.59 Å off, and the next is polar orthorhombic (Pmn2₁), at 0.97 Å. That is no close fit.", "energies": {"about": "The film's energy over that of its crystal under the same strain, for the area of its two faces, so it's their mean.", "surface_energy_J_per_m2": {"r²SCAN+rVV10": 2.202, "r²SCAN": 1.974, "PBEsol": 1.793, "LDA": 1.977, "one-shot HSE06": 1.807, "HSE06": 1.799, "spread_as_percent_of_the_main_value": 19}, "the_compound's_usual_phase": "monoclinic (P2₁/c)", "the_film's_energy_over_that_phase's_crystal_meV_per_cation": {"r²SCAN+rVV10": 830.6, "r²SCAN": 726.0, "PBEsol": 712.6, "LDA": 834.0, "one-shot HSE06": 646.8, "HSE06": 644.6}, "its_own_crystal's_part_of_that_meV_per_cation": {"r²SCAN+rVV10": 129.5, "r²SCAN": 97.4, "PBEsol": 141.7, "LDA": 204.6, "one-shot HSE06": 71.6, "HSE06": 71.8}}, "r²SCAN+rVV10_stress": {"about": "The film's stress beyond its crystal's, as the mean of its two faces. It's positive where a face would shrink, and x is along the cell's first axis.", "surface_stress_N_per_m": {"xx": -4.41, "yy": -1.37, "xy": 0.0}, "the_crystal's_own_GPa": {"xx": 3.22, "yy": 2.31, "xy": 0.0}}, "levels_eV": {"the_top's_vacuum_over_the_bottom's": {"r²SCAN+rVV10": 0.0, "r²SCAN": 0.0, "PBEsol": 0.0, "LDA": 0.0, "HSE06": 0.0}, "about_the_edges": "Against the vacuum beside each face. The film's own edges are its last filled and first empty levels, wherever in the film they lie. The crystal's edges are those of the bulk, placed by the mean potential at the middle layers' cations, so they leave out surface states and confinement.", "the_film's_own_edges": {"r²SCAN+rVV10": {"top": {"ionisation_energy": 7.79, "electron_affinity": 3.08}, "bottom": {"ionisation_energy": 7.79, "electron_affinity": 3.09}, "gap": 4.7}, "one-shot HSE06": {"top": {"ionisation_energy": 8.55, "electron_affinity": 2.76}, "bottom": {"ionisation_energy": 8.55, "electron_affinity": 2.76}, "gap": 5.79}, "HSE06": {"top": {"ionisation_energy": 8.54, "electron_affinity": 2.83}, "bottom": {"ionisation_energy": 8.54, "electron_affinity": 2.84}, "gap": 5.71}}, "the_crystal's_edges": {"r²SCAN+rVV10": {"top": {"ionisation_energy": 8.12, "electron_affinity": 2.97}, "bottom": {"ionisation_energy": 8.13, "electron_affinity": 2.97}, "gap": 5.15}, "one-shot HSE06": {"top": {"ionisation_energy": 8.86, "electron_affinity": 2.5}, "bottom": {"ionisation_energy": 8.87, "electron_affinity": 2.51}, "gap": 6.36}, "HSE06": {"top": {"ionisation_energy": 8.86, "electron_affinity": 2.62}, "bottom": {"ionisation_energy": 8.87, "electron_affinity": 2.62}, "gap": 6.24}}}, "r²SCAN+rVV10_structure": {"about": "Coordinations are Hoppe's effective ones, with their weighted bond lengths. An anion's charge is Bader's, with its hydrogens'. A face's anions are those down to 1.2 Å under its outer layer of cations.", "space_group_within_0.05_A": "Pca2_1", "its_cut_leaves_two_like_faces": true, "the_crystal": {"coordination": 5.9, "bond_A": 2.086, "bader_charge_e": 2.67, "anions": ["8 O on 3 cations at 2.09 Å, -1.33 e"]}, "layers_of_cations_from_the_top": {"coordination": [4.6, 5.9, 5.9, 5.9, 5.9, 4.6], "bond_A": [2.009, 2.084, 2.086, 2.086, 2.084, 2.009], "bader_charge_e": [2.54, 2.66, 2.67, 2.67, 2.66, 2.54]}, "spacings_between_them_A": [2.392, 2.405, 2.403, 2.405, 2.392], "their_changes_from_the_crystal's_percent": [-0.6, -0.1, -0.2, -0.1, -0.6], "each_face's_anions_and_any_foreign_ones_inside": {"top": ["2 O on 2 cations at 1.96 Å, -1.22 e", "2 O on 3 cations at 2.08 Å, -1.30 e"], "bottom": ["2 O on 2 cations at 1.96 Å, -1.22 e", "2 O on 3 cations at 2.08 Å, -1.30 e"]}, "cell_A": [[5.283, 0.0, 0.0], [0.0, 5.794, 0.0], [0.0, 0.0, 28.1]], "fractional_positions": {"O": "0.0856 0.5880 0.7516; 0.5857 0.4078 0.7516; 0.4335 0.6088 0.6724; 0.9336 0.3874 0.6724; 0.9283 0.8938 0.6690; 0.4283 0.1023 0.6690; 0.0823 0.1087 0.5895; 0.5823 0.8876 0.5895; 0.5833 0.3856 0.5813; 0.0833 0.6107 0.5813; 0.9237 0.3879 0.5040; 0.4237 0.6083 0.5040; 0.4237 0.1082 0.4960; 0.9237 0.8879 0.4960; 0.0833 0.1106 0.4187; 0.5833 0.8855 0.4187; 0.5822 0.3875 0.4105; 0.0822 0.6085 0.4105; 0.4282 0.6022 0.3310; 0.9282 0.3937 0.3310; 0.9335 0.8872 0.3276; 0.4334 0.1087 0.3276; 0.5855 0.9077 0.2484; 0.0854 0.0877 0.2484", "Hf": "0.7876 0.6312 0.7135; 0.2876 0.3649 0.7135; 0.2496 0.8345 0.6283; 0.7496 0.1617 0.6283; 0.7535 0.6673 0.5428; 0.2536 0.3289 0.5428; 0.7535 0.1672 0.4573; 0.2535 0.8289 0.4573; 0.7495 0.6615 0.3717; 0.2495 0.3344 0.3717; 0.2875 0.8647 0.2865; 0.7875 0.1310 0.2865"}}, "notes_on_the_results": {"doubts": ["Any faces with which it leaves its phase are passed over, so its faces needn't be those that it has at other thicknesses.", "No barrier towards the lower film was calculated, so this one may only rest on a shoulder on the way there."]}, "run_times": ["a crystal's r²SCAN+rVV10 relaxation in VASP, with steps from PET-MAD, 4 runs (12 to 24 atoms): 415 to 482 s each on 16 vCPUs (AMD EPYC).", "a search of the faces with the learned potential PET-MAD, 2 runs (36 atoms): 93 to 114 s each on 16 vCPUs (AMD EPYC, Intel Xeon).", "a film's r²SCAN+rVV10 relaxation in VASP, with steps from PET-MAD, 2 runs (36 atoms): 963 to 1,393 s each on 16 vCPUs (AMD EPYC, Intel Xeon).", "relaxations with the learned potential PET-MAD, 4 runs (36 atoms): 41 to 79 s each on 8 vCPUs (AMD EPYC, Intel Xeon).", "a film's single points in VASP, in r²SCAN+rVV10, r²SCAN, PBEsol and the LDA, with Bader's charges by critic2 (36 atoms): 593 s on 16 vCPUs (AMD EPYC).", "a film's one-shot HSE06 single point in VASP, after one in r²SCAN+rVV10 (36 atoms): 289 s on 16 vCPUs (AMD EPYC).", "a film's HSE06 single point in VASP, after one in r²SCAN+rVV10 (36 atoms): 1,528 s on 32 vCPUs (AMD EPYC).", "a crystal's single points in VASP, in r²SCAN+rVV10, r²SCAN, PBEsol and the LDA, with Bader's charges by critic2, 2 runs (12 atoms): 166 to 196 s each on 8 vCPUs (AMD EPYC).", "a crystal's one-shot HSE06 single point in VASP, after one in r²SCAN+rVV10, 4 runs (12 atoms): 105 to 192 s each on 8 vCPUs (AMD EPYC).", "a crystal's HSE06 single point in VASP, after one in r²SCAN+rVV10, 2 runs (12 atoms): 510 to 637 s each on 16 vCPUs (AMD EPYC).", "a crystal's single points in VASP, in r²SCAN+rVV10, r²SCAN, PBEsol and the LDA, with Bader's charges by critic2, 2 runs (12 atoms): 176 to 228 s each on 16 vCPUs (AMD EPYC).", "a crystal's HSE06 single point in VASP, after one in r²SCAN+rVV10, 2 runs (12 atoms): 583 to 905 s each on 32 vCPUs (AMD EPYC).", "a crystal's r²SCAN+rVV10 relaxation in VASP, with steps from PET-MAD, 6 runs (12 atoms): 264 to 519 s each on 8 vCPUs (AMD EPYC)."]}